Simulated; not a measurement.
{"formula": "Cd4Te3Se", "space_group": "P-43m", "property": "point defect", "of": {"defect": "interstitial Se"}, "method": {"name": "r²SCAN+rVV10 supercell at one k-point, searched from several starting structures in PBEsol, corrected for its size, and set against HSE06's band edges", "program": "VASP 6.6.1, with our DFT code for the band edges and the permittivity, and pydefect 0.10.1 for the correction", "known_error": "This sort of defect wasn't checked systematically, but donors' levels deeper than 0.1 eV were 0.4 eV from measured ones on average, and anion vacancies' 0.6 eV; formation energies were 0.5 eV off for Schottky and Frenkel pairs, nearly all in halides, and a like calculation of neutral oxygen vacancies was 0.8 eV off."}, "notes": ["Charges from +2 to −2 were calculated, in a supercell of 48 atoms whose images lie 11.1 Å apart. There, at one mean-value k-point, away from Γ, VASP relaxed 17 defect structures with PBEsol, and then, with r²SCAN+rVV10, the best at each charge that the defect held. A relaxation stops, often at its first step in the second functional, once it is predicted to gain under 4 meV more in the first or 8 meV in the second, and that gain is counted. One that runs out of steps may have up to 50 meV left. The size correction (after Kumagai and Oba) uses a static permittivity of 10.5.", "The remaining notes are on the crystal's structure and ground state.", "Without spin–orbit coupling, a narrow gap in r²SCAN+rVV10 of a compound of Sb, Te, Hg or Tl can be too wide as well as too narrow.", "With spin–orbit coupling a gap in r²SCAN+rVV10 is usually too narrow, so it needn't be nearer the real one than the gap without."], "caution": "Some of these results are doubtful; see the notes after them.", "structure": {"cell": {"a": 6.414}, "sites": [["Cd", "4e", 0.2409, 0.2409, 0.2409], ["Te", "3c", 0, 0.5, 0.5], ["Se", "1a", 0, 0, 0]], "relaxed_in": "r²SCAN+rVV10", "starting_structure": "an ordered model of a disordered alloy, made by putting other elements into a structure from the Materials Project or the Crystallography Open Database and relaxing it with the learned potential PET-OMat"}, "values": {"host_band_gap_eV": 1.44, "stable_charges": [2, 1, 0], "transition_levels": [{"charges": "+2/+1", "above_valence_band_eV": 0.08, "below_conduction_band_eV": 1.36}, {"charges": "+1/0", "above_valence_band_eV": 0.09, "below_conduction_band_eV": 1.35}], "formation_energy_with_fermi_level_at_valence_band_top_eV": {"+2": 1.39, "+1": 1.47, "0": 1.56, "-1": 3.86, "-2": 5.3}, "formation_energy_with_fermi_level_in_mid_gap_eV": 1.56, "growth_for_these_energies": {"favours_the_defect": "most", "chemical_potentials_from_elements_at_0_K_eV": {"Se": -0.42}, "in_equilibrium_with": ["the phases into which the crystal would decompose, in its place", "elemental Te", "solid CdSe from the Materials Project"]}, "opposite_growth": {"chemical_potentials_from_elements_at_0_K_eV": {"Se": -1.45}, "in_equilibrium_with": ["the phases into which the crystal would decompose, in its place", "elemental Cd", "solid CdTe from the Materials Project"], "adds_to_formation_energy_eV": 1.03}, "unpaired_electrons": {"+2": 0, "+1": 1, "0": 0}}, "ground_state": {"method": "r²SCAN+rVV10", "program": "our DFT code", "energy_above_hull_meV_per_atom": 11, "magnetic_order": "none"}, "notes_on_the_results": {"notes": ["Aligned by the mean electrostatic potential, HSE06's valence-band top lies 0.23 eV below r²SCAN+rVV10's, and its conduction-band bottom 0.21 eV above r²SCAN+rVV10's, whose gap is 1.01 eV with the supercell's settings. These values leave out spin–orbit coupling, which narrows the ground state's gap by 0.23 eV. Unless it is said below, a deep level stays put while those edges move, so its depth changes by that edge's shift.", "At a charge of 0, it has 1 Se at 2.38 Å and 2 Cd at 2.63 to 2.69 Å, and one Se atom has moved 1.3 Å away from it. At a charge of +1, with one unpaired electron and 65% of the atoms' spin on two Se, it has 1 Se at 2.32 Å and 2 Cd at 2.69 to 2.82 Å, and one Se atom has moved 1.2 Å away from it. At a charge of +2, it has 3 Te at 2.74 Å and 3 Cd at 3.04 Å.", "These energies put the crystal 11 meV per atom above its competing phases of other formulas, which is within the functional's error, so it is taken as level with them, which narrows the chemical potentials' range or fixes them. From its element at 0 K, whatever else that would form, it costs 0.42 eV less.", "That near the valence-band top, and at so high a charge, (+2/+1) may not lie in the gap at all, given the error of the correction for the cell's size.", "The level (+2/+1) lies inside r²SCAN's own valence band, and would leave the gap if it moved with that edge to HSE06's. The level (+1/0) lies inside r²SCAN's own valence band, and would leave the gap if it moved with that edge to HSE06's. The charge +1 is stable by only 0.01 eV, which is within this method's error, so it may not be stable at all. Each charge's spin was chosen in PBEsol, at a k-point that splits degenerate levels, so a higher one may be the true one. Only its likeliest places were calculated, so a lower one may have been missed. Only the nearest neighbours are listed, so longer bonds may be left out.", "Another form of this crystal is 3 meV per atom lower, so this one may be unstable to a distortion that this supercell can't hold."]}, "run_times": {"this_property": ["Our DFT code, r²SCAN single point, 2 runs (8 atoms): 7 s (32 k-points) and 11 s (128 k-points) on 4 vCPUs (AMD EPYC).", "Our DFT code, r²SCAN single point with band energies, 3 runs (8 atoms): from 4 s (32 k-points, bands at 2 k-points) to 10 s (5×5×5 k-mesh, bands at 4 k-points) on 4 vCPUs (AMD EPYC), summing to 21 s.", "Our DFT code, HSE06 single point (8 atoms, 54 k-points): 25 s on 16 vCPUs (AMD EPYC).", "Our DFT code, r²SCAN DFPT Γ-point phonons, permittivity and Born charges with their ground state (8 atoms, 5×5×5 k-mesh, 7×7×7 k-mesh for the density and further k-points of its own for the field's response): 68 s on 16 vCPUs (AMD EPYC).", "pydefect, finite-size charge corrections, 16 runs: 2 to 3 s each on 4 vCPUs, summing to 34 s.", "Its runs, timed or not, include those on the perfect crystal, and any on an element, but not those behind its hull of competing phases."]}}